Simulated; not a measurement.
{"formula": "C10H10Br4MnN2", "space_group": "C2/c", "property": "orbital make-up of the electronic states", "method": {"name": "r²SCAN+rVV10, with Löwdin's projections of the states", "program": "our DFT code", "known_error": "In our tests on 61 crystals, our DFT code and VASP agreed within 0.05 eV on a centre and 1 point on a share nine times in ten, but another choice of orbitals often changes a share by 10 to 60% of itself, and typically moves a centre by 0.1 eV, or by 0.3 for an early metal's d and 0.7 for a metal's p."}, "notes": ["Our DFT code projects the states on free atoms' orbitals, made orthogonal by Löwdin's method, and our own script averages over energy, so counts and shares are approximate.", "A shell's centre is the mean energy of the middle 80% of its filled states, over all its element's atoms, and its marks are the means around their 10% and 90% points. Its count includes its share of the bonds, so a formally empty shell has one too.", "Energies are from the valence-band top, and states are counted down to −12 eV. A shell may have gaps between its marks, so its centre is a mean and needn't be a level. Weight in a distant band can pull a mark far out, and the centre too.", "The shares of the highest filled and the lowest empty state are means over any states that are degenerate with them. Those within 0.3 eV can differ, since a flatter band nearby can outweigh that state.", "The rest of the states lies in shells that aren't named, such as most elements' outer s, or in no orbital, as between the atoms. Most metals' empty p shells aren't projected on, so their neighbours' counts and shares take in part of that weight.", "These states are calculated without spin–orbit coupling, which would split Br 4p.", "The remaining notes are on the crystal's structure and ground state.", "Without a U, the gap in r²SCAN+rVV10 of a compound with moments on an open d shell can be several times too narrow.", "r²SCAN+rVV10 can choose the wrong magnetic order, or give one to a crystal that really has none."], "caution": "Some of these results are doubtful; see the notes after them.", "structure": {"cell": {"a": 15.831, "b": 13.103, "c": 7.006, "beta": 114.24}, "sites": [["N", "8f", 0.2242, 0.0831, 0.1352], ["H", "8f", 0.0481, 0.2415, 0.905], ["H", "8f", 0.0738, 0.0832, 0.3197], ["H", "8f", 0.2096, 0.2367, 0.1784], ["H", "8f", 0.2089, 0.4147, 0.7512], ["H", "8f", 0.2348, 0.0717, 0.5927], ["Mn", "4e", 0, 0.417, 0.25], ["C", "8f", 0.0472, 0.0798, 0.8332], ["C", "8f", 0.0861, 0.1705, 0.9368], ["C", "8f", 0.1, 0.0098, 0.3909], ["C", "8f", 0.1754, 0.17, 0.0894], ["C", "8f", 0.1892, 0.0061, 0.5421], ["Br", "8f", 0.1036, 0.4363, 0.0236], ["Br", "8f", 0.114, 0.2777, 0.4915]], "relaxed_in": "r²SCAN+rVV10", "starting_structure": "a measured one from the Crystallography Open Database"}, "values": {"filled_shells": {"N 2p": {"electrons_per_atom": 2.9, "centre_eV": -7.79, "lower_mark_eV": -10.9, "upper_mark_eV": -4.1}, "H 1s": {"electrons_per_atom": 0.6, "centre_eV": -7.49, "lower_mark_eV": -10.9, "upper_mark_eV": -5.1}, "Mn 3d": {"electrons_per_atom": 5.3, "centre_eV": -2.12, "lower_mark_eV": -3.3, "upper_mark_eV": -0.3}, "C 2p": {"electrons_per_atom": 2.6, "centre_eV": -6.34, "lower_mark_eV": -10.0, "upper_mark_eV": -3.1}, "Br 4p": {"electrons_per_atom": 5.7, "centre_eV": -1.87, "lower_mark_eV": -3.4, "upper_mark_eV": -0.9}}, "shares_within_0.3_eV_of_the_valence_band_top_percent": {"Br 4p": 59, "Mn 3d": 38, "C 2p": 1, "the rest": 2}, "shares_within_0.3_eV_of_the_conduction_band_bottom_percent": {"C 2p": 72, "N 2p": 23, "Br 4p": 2, "the rest": 3}, "shares_of_the_highest_filled_state_percent": {"Br 4p": 59, "Mn 3d": 38, "C 2p": 1, "the rest": 2}, "shares_of_the_lowest_empty_state_percent": {"C 2p": 73, "N 2p": 23, "Br 4p": 2, "the rest": 3}}, "ground_state": {"method": "r²SCAN+rVV10", "program": "our DFT code", "energy_above_hull_meV_per_atom": 178, "magnetic_order": "antiferromagnetic", "kind_of_order_is_decided_in_this_method": false}, "notes_on_the_results": {"notes": ["What a shell has below the lowest energy that is counted, as in the 2s bands of N, O and F, is left out, so its count can be short. That limit may run through a band here, so the marks and centres of N 2p and H 1s may depend on it.", "The remaining notes are on the crystal's structure and ground state.", "The magnetic order is undecided, since the lowest states are too close to rank with confidence.", "The gap depends on the order: in r²SCAN+rVV10 and on the same k-points, another state, with a net moment of 5.0 μB per formula unit, has a gap that is 0.08 eV narrower."]}, "run_times": {"this_property": ["Our DFT code, r²SCAN+rVV10 single point with density of states (54 atoms, 45 k-points, 324-point k-mesh for the density of states, spin-polarised): 6.6 min on 16 vCPUs (AMD EPYC)."]}}